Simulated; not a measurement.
{"formula": "LiCuFeO4", "space_group": "Imma", "property": "relaxed structure and formation energy", "method": {"name": "r²SCAN+U (U = 3 eV on Cu and 2.5 eV on Fe)", "program": "dft", "known_error": "On oxides, oxysalts and halides of mono- and divalent Cu in our tests, each left out of the fit of its elements' energies, it missed measured formation enthalpies by 0.02 eV per atom on average. Its competing phases and elements may have used any of our builds. Put on one zero, their energies agreed within 0.13 meV per atom in nine of ten, but about one magnetic run in fifty ended in another state."}, "notes": ["A learned potential took the relaxation's first steps, and DFT finished it. No distortion of lower symmetry was looked for, except any that an order of spins or orbitals brings, so the crystal may be unstable against one.", "The hull is built from a list of measured and predicted phases of these elements, in the same method. Most of those were relaxed by a learned potential and then loosely by DFT, which in a few left the potential's cell as it was.", "The energies of the metals with a U, and of O₂, F₂ and Cl₂, each have a shift that is fitted to measured formation enthalpies.", "A label such as O1 counts that element's sites, in the structure's order.", "The formation energy is relative to bcc Li, Cu's fitted energy, Fe's fitted energy and O₂'s fitted energy.", "Our list of phases has no other structure of this formula, so none was compared.", "The relaxed crystal is itself among the listed phases, one from the Materials Project.", "Its gap is called direct or indirect in the zone of the magnetic cell, which is twice as large as the crystal's primitive cell and folds its bands.", "In our tests on oxides, the gap in r²SCAN with a U missed measured ones by 0.5 eV on average, and was about as often too wide as too narrow.", "r²SCAN+U can choose the wrong magnetic order, or give one to a crystal that really has none."], "caution": "Some of these results are doubtful; see the notes after them.", "structure": {"cell": {"a": 5.426, "b": 5.519, "c": 9.652}, "sites": [["Li", "4e", 0, 0.25, 0.6449], ["Cu", "4c", 0.25, 0.25, 0.25], ["Fe", "4a", 0, 0, 0], ["O", "8h", 0, 0.0287, 0.2234], ["O", "8i", 0.2255, 0.25, 0.9892]], "relaxed_in": "r²SCAN+U (U = 3 eV on Cu and 2.5 eV on Fe)", "before_relaxation": {"source": "a calculated one from the Materials Project", "space_group": "Imma", "cell": {"a": 5.542, "b": 5.646, "c": 9.714}, "sites": [["Li", "4e", 0, 0.25, 0.6453], ["Cu", "4c", 0.25, 0.25, 0.25], ["Fe", "4a", 0, 0, 0], ["O", "8h", 0, 0.0319, 0.2238], ["O", "8i", 0.2254, 0.25, 0.9878]]}}, "values": {"formation_energy_eV_per_atom": -1.278, "energy_above_hull_meV_per_atom": 68, "band_gap_eV": 1.12, "gap_is_direct": false, "least_direct_gap_eV": 1.15, "density_g_per_cm3": 4.37, "volume_Å3_per_atom": 10.32, "magnetic_order": "antiferromagnetic", "kind_of_order_is_decided_in_this_method": true, "net_moment_μB_per_formula_unit": 0.0, "dimensions_of_bonding": 3, "is_polar": false, "nearest_neighbours_Å": {"Cu–O": 1.84, "Fe–O": 1.85, "Li–O": 1.97}, "neighbours": {"Li": "4 O (2 at 1.97 and 2 at 2.00 Å) [LiO₄ tetrahedron, angles 98 to 115°]", "Cu": "6 O (4 at 1.84 and 2 at 2.52 Å) [CuO₄ square, angles 83 to 97°]", "Fe": "6 O (4 at 1.85 and 2 at 2.16 Å) [FeO₆ octahedron, uneven bonds, angles 83 to 97°]", "O1": "2 Cu at 1.84 Å, 1 Li at 2.00 Å and 1 Fe at 2.16 Å", "O2": "2 Fe at 1.85 Å, 1 Li at 1.97 Å and 1 Cu at 2.52 Å"}, "shortest_distances_of_other_pairs_Å": {"Cu–Cu": 2.71, "Fe–Fe": 2.76, "Cu–Fe": 3.09, "Li–Cu": 3.24, "Li–Fe": 3.35, "Li–Li": 3.39}, "lowest_mixture_of_other_formulas": [{"formula": "LiFeO2", "space_group": "I4_1/amd", "share_of_atoms": 0.571, "formation_energy_eV_per_atom": -1.949, "structure_is_from": "the Materials Project"}, {"formula": "CuO", "space_group": "C2/c", "share_of_atoms": 0.286, "formation_energy_eV_per_atom": -0.813, "structure_is_from": "the Materials Project"}, {"formula": "O2", "share_of_atoms": 0.143}], "energy_above_that_mixture_meV_per_atom": 68}, "notes_on_the_results": {"notes": ["Through its 4 O, Li shares corners with 6 Cu and 6 Fe. Through its 6 O, Cu shares edges with 2 Cu and 4 Fe, and corners with 6 Li. Through its 6 O, Fe shares edges with 4 Cu and 2 Fe, and corners with 6 Li.", "Occupations of the d shells' natural orbitals, out of 1 for each spin, with U = 3 eV on Cu and 2.5 eV on Fe: Cu, 1.00 × 2, 0.99, 0.98, 0.62 in both spins; Fe, majority 1.00, 0.99 × 2, 0.98, 0.68 and minority 0.39, 0.29, 0.18, 0.16, 0.15.", "The electrons with a U may settle in several states, and this is the lowest that a search found in this cell."]}, "run_times": {"relaxation_and_ground_state": ["The learned potential PET-OMat, first guess at the structure, which DFT may not use (14 atoms): 9 s on 4 vCPUs (Intel Xeon).", "r²SCAN+U single point, 15 runs (spin-polarised): from 10 s to 37 s (both of those: 14 atoms, 72 k-points) on 4 vCPUs (Intel Xeon), summing to 5.2 min.", "r²SCAN+U single point, 6 runs (spin-polarised): from 10 s (14 atoms, 256 k-points) to 24 s (28 atoms, 128 k-points) on 16 vCPUs (Intel Xeon), summing to 99 s.", "r²SCAN+U search for the lowest filling of the orbitals, 3 runs (spin-polarised, light settings): from 30 s (28 atoms, 15 k-points) to 1.8 min (14 atoms, 16 k-points) on 4 vCPUs (Intel Xeon), summing to 3.8 min.", "r²SCAN+U relaxation, 3 runs (spin-polarised): from 9 s (14 atoms, 128 k-points, 6 steps) to 17 s (28 atoms, 32 k-points, 6 steps) on 16 vCPUs (Intel Xeon), summing to 43 s.", "r²SCAN+U single point, 2 runs (14 atoms): 11 s (75 k-points, light settings) and 44 s (72 k-points, spin-polarised) on 4 vCPUs (Intel Xeon).", "r²SCAN+U relaxation (14 atoms, 256 k-points, spin-polarised, 4 steps): 47 s on 16 vCPUs (Intel Xeon).", "r²SCAN+U single point with band energies, 3 runs (28 atoms, 128 k-points, spin-polarised): from 34 s (bands at 30 k-points) to 52 s (bands at 87 k-points) on 16 vCPUs (Intel Xeon), summing to 2.1 min.", "Together these used 2.1 vCPU-hours."]}}